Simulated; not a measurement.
{"formula": "Fe2TiO4", "space_group": "P2_1", "property": "electric field gradients and quadrupole couplings", "method": {"name": "r²SCAN+U (U = 2.5 eV on Fe and 1.4 eV on Ti)", "program": "dft", "known_error": "In our tests on 74 crystals, none a known magnet or with a U, 83 quadrupole couplings lay typically 10% from the measured ones, but small ones can be far off, and in four salts with nearly degenerate d orbitals Fe's Mössbauer splittings were mostly 1.6 to 3 times too large."}, "notes": ["The gradients are for atoms at rest. Vzz is the tensor's principal value of largest size. A coupling is the size of eQVzz/h, for the isotope's tabulated quadrupole moment Q (Stone, IAEA, INDC(NDS)-0833, 2021). A site's number counts its element's sites in the structure's order.", "The gradients are those of the magnetic state, whose order, uneven filling of the orbitals or slight distortion can give a site a gradient or an asymmetry that the structure's symmetry forbids. Where it makes a site's atoms differ, the largest is given. An NQR line leaves out the hyperfine field of that order, which would split it.", "The remaining notes are on the crystal's structure and ground state.", "In our tests on oxides, the gap in r²SCAN with a U missed measured ones by 0.5 eV on average, and was about as often too wide as too narrow.", "r²SCAN+U can choose the wrong magnetic order, or give one to a crystal that really has none.", "With a U, an order of the d orbitals can distort a crystal far more than it really does."], "caution": "Some of these results are doubtful; see the notes after them.", "structure": {"cell": {"a": 2.986, "b": 9.948, "c": 5.068, "beta": 95.42}, "sites": [["Fe", "2a", 0.0209, 0, 0.2829], ["Fe", "2a", 0.2085, 0.3571, 0.2221], ["Ti", "2a", 0.4225, 0.6977, 0.2362], ["O", "2a", 0.0413, 0.2822, 0.5549], ["O", "2a", 0.1122, 0.1555, 0.0003], ["O", "2a", 0.3782, 0.8856, 0.0462], ["O", "2a", 0.4139, 0.5412, 0.4429]], "relaxed_in": "r²SCAN+U (U = 2.5 eV on Fe and 1.4 eV on Ti)", "starting_structure": "a calculated one from the Materials Project"}, "values": {"sites": {"Fe1": {"Vzz_1e21_V_per_m2": 13.4, "asymmetry": 0.29}, "Fe2": {"Vzz_1e21_V_per_m2": 8.6, "asymmetry": 0.84}, "Ti": {"Vzz_1e21_V_per_m2": 3.11, "asymmetry": 0.55, "Vzz_axis": "at 79° to its shortest bond (to O)", "isotope": "49Ti", "quadrupole_coupling_size_MHz": 18.5, "highest_NQR_line_MHz": 3.85}, "O1": {"Vzz_1e21_V_per_m2": -3.46, "asymmetry": 0.43, "isotope": "17O", "quadrupole_coupling_size_MHz": 2.14, "highest_NQR_line_MHz": 0.621}, "O2": {"Vzz_1e21_V_per_m2": 2.1, "asymmetry": 0.75, "isotope": "17O", "quadrupole_coupling_size_MHz": 1.3, "highest_NQR_line_MHz": 0.359}, "O3": {"Vzz_1e21_V_per_m2": -2.43, "asymmetry": 0.49, "isotope": "17O", "quadrupole_coupling_size_MHz": 1.5, "highest_NQR_line_MHz": 0.432}, "O4": {"Vzz_1e21_V_per_m2": -1.33, "asymmetry": 0.49, "isotope": "17O", "quadrupole_coupling_size_MHz": 0.821, "highest_NQR_line_MHz": 0.236}}}, "ground_state": {"method": "r²SCAN+U", "program": "dft", "energy_above_hull_meV_per_atom": 45, "magnetic_order": "antiferromagnetic"}, "notes_on_the_results": {"notes": ["Where the asymmetry is near 1, Vzz's sign and axis say little.", "The remaining notes are on the crystal's structure and ground state.", "The crystal's relaxation began in space group Cmc2_1 with 14 atoms in the primitive cell, and didn't keep that symmetry.", "Another structure of this formula, one built by analogy with a form of Mn₂TiO₄, in space group P4_3, lies 40 meV per atom below the crystal.", "Another structure of this formula, in space group C2/m, lies 34 meV per atom below the crystal.", "The lowest calculated mixture of competing phases rests on the fitted energy of Fe, with which that metal's compounds are usually off by 0.1 eV for each of its atoms, and seldom by over 0.3. Alloys and other metal-rich compounds of Fe are left out in r²SCAN+U, and one of them might lower the mixture.", "Against the structure on which the magnetic orders were first compared, the lowest one's relaxation strains the crystal by up to 11.0% and shifts atoms by up to 0.46 Å.", "The electrons with a U may settle in several states, and this is the lowest that a search found in this cell."]}, "run_times": {"this_property": ["r²SCAN+U single point with electric field gradients (28 atoms, 160 k-points, spin-polarised): 2.9 min on 16 vCPUs (Intel Xeon)."]}}